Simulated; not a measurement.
{"material": "6 layers of WSe₂, stacked as AbA BcB AbA CaC BcB CaC", "series": ["6 layers of WSe₂: the stacking changes"], "method": "Plane-wave PAW DFT in VASP, with static nuclei and a dipole correction, for a free-standing stack. It's relaxed in r²SCAN+rVV10 at 380 eV and 12×12 k-points, and again in each of rev-vdW-DF2, optB86b-vdW and LDA, on that method's own lattice. The lattice is the lone layer's. HSE06-D3(BJ) gives single points on the r²SCAN+rVV10 structures, at 350 eV and 6×6 k-points. Levels are generalised Kohn–Sham ones, on the mesh and the lines of symmetry, or for HSE06 on its mesh and at the main method's edges and valleys. Spin–orbit coupling is left out unless it's named, and starts with spin were tried in r²SCAN+rVV10. Each layer's type of structure is assumed, and it may never have been made in that form. The stacking is chosen, and keeps its threefold symmetry. It needn't be the lowest. The FFT grids are set by hand, so that compared runs share them, and VASP warns wherever one is under its accurate size.", "definitions": "A stacking's letters are its planes' sites from the bottom, with capitals for the anions and a space between layers. Two layers are parallel if the sites run the same way from the first plane of each to its second. The binding energy is against the layers alone on the same lattice, per area of one interface, and a spacing is between the facing planes of atoms. The potential's step is the electrostatic potential in the vacuum above less that below, and so is positive where the dipole points up. An electron's vacuum level is that much higher below than above. The polarisation is the dipole per area, which is ε₀ times the step. The moved electrons are those that cross the middle of a gap as the layers are put together.", "known_errors": ["Against measurements, r²SCAN+rVV10's mean absolute error, as a share of their mean, is 16% for the steps of BN's and four dichalcogenides' parallel stacks of 2 to 6 layers (chiefly Wang et al., arXiv:2108.07659, and Cao et al., arXiv:2407.20303; 14 values, mostly too low; 18% in changes between like cases, with 13 of 16 the right way; mark met); 0.3% for hexagonal layers' lattice constants, against their bulk crystals' (11 values, mostly too high; 2.2% in changes between like cases, with 53 of 53 the right way; mark met); 1.6% for the distances between layers' middles, against their bulk crystals' (13 values, mostly too high; 3.4% in changes between like cases, with 67 of 67 the right way; mark met). The marks are our own, and were set beforehand.", "r²SCAN+rVV10's steps are 10% off measured ones in bilayers and 20% in thicker stacks, for BN and dichalcogenides. It puts MoS₂'s above those of WS₂, MoSe₂ and WSe₂, where the one study of all four puts it lowest.", "The LDA has no long-range dispersion. Its binding energies in an early sample of bilayers differ from r²SCAN+rVV10's by 34% (144 cases, mostly below, and 50% at worst).", "Band edges and gaps weren't checked against measurements. These methods' gaps, HSE06's included, are usually under a free layer's quasiparticle gap."], "layers": [{"layer": "WSe₂", "structure": "trigonal prismatic (H)", "r²SCAN+rVV10": {"own_lattice_constant_A": 3.303, "strain_percent": 0.0, "size_of_its_own_step_V": 0.0}}], "each_layer_against_the_one_below": ["parallel", "parallel", "parallel", "parallel", "parallel"], "lattice_constant_A": {"r²SCAN+rVV10": 3.303, "rev-vdW-DF2": 3.299, "optB86b-vdW": 3.297, "LDA": 3.252}, "binding_energy_meV_per_A2": {"r²SCAN+rVV10": 21.92, "LDA": 12.44}, "spacings_from_the_bottom_A": {"r²SCAN+rVV10": [3.273, 3.264, 3.264, 3.264, 3.273], "rev-vdW-DF2": [3.183, 3.184, 3.185, 3.185, 3.184], "optB86b-vdW": [3.195, 3.196, 3.197, 3.197, 3.196], "LDA": [3.076, 3.086, 3.088, 3.087, 3.078]}, "potential's_step_mV": {"r²SCAN+rVV10": 51.0, "rev-vdW-DF2": 53.3, "optB86b-vdW": 50.8, "LDA": 63.0, "HSE06-D3(BJ)": 48.4}, "methods_agree_on_its_sign": "yes", "polarisation_pC_per_m": {"r²SCAN+rVV10": 0.452, "rev-vdW-DF2": 0.472, "optB86b-vdW": 0.45, "LDA": 0.558, "HSE06-D3(BJ)": 0.429}, "rise_of_the_mean_potential_at_the_atoms_from_each_layer_to_the_next_mV": {"r²SCAN+rVV10": [-39.0, 48.2, 49.3, 48.1, -54.2], "rev-vdW-DF2": [-40.9, 51.6, 53.4, 52.1, -60.9], "rev-vdW-DF2 with spin–orbit coupling": [-40.4, 51.0, 52.9, 51.4, -59.9], "optB86b-vdW": [-39.3, 49.0, 50.7, 49.6, -57.5], "LDA": [-49.6, 62.6, 65.4, 64.0, -76.5], "HSE06": [-36.2, 45.5, 46.5, 45.4, -51.8]}, "electrons_moved_up_across_each_gap_1e12_per_cm2": {"r²SCAN+rVV10": [1.37, -1.48, -1.46, -1.49, 1.53]}, "gap_eV": {"r²SCAN+rVV10": 1.186, "rev-vdW-DF2": 0.993, "rev-vdW-DF2 with spin–orbit coupling": 0.838, "optB86b-vdW": 1.021, "LDA": 0.895, "HSE06": 1.581}, "valence_and_conduction_edges_against_the_vacuum_above_eV": {"r²SCAN+rVV10": [-5.003, -3.818], "rev-vdW-DF2": [-5.022, -4.029], "rev-vdW-DF2 with spin–orbit coupling": [-4.968, -4.131], "optB86b-vdW": [-4.989, -3.967], "LDA": [-4.986, -4.091], "HSE06": [-5.181, -3.6]}, "their_places": {"r²SCAN+rVV10": ["Γ, with 10%, 40%, 35%, 13%, 2% and 0% on the layers from the bottom", "0.56 of the way from Γ to K, with 1%, 4%, 14%, 31%, 38% and 13% on the layers from the bottom"], "rev-vdW-DF2 with spin–orbit coupling": ["Γ, with 11%, 44%, 34%, 10%, 2% and 0% on the layers from the bottom", "0.56 of the way from Γ to K, with 1%, 3%, 12%, 30%, 40% and 14% on the layers from the bottom"], "HSE06": ["Γ, with 9%, 38%, 35%, 14%, 3% and 0% on the layers from the bottom", "0.56 of the way from Γ to K, with 1%, 5%, 15%, 31%, 36% and 12% on the layers from the bottom"]}, "r²SCAN+rVV10_structure": {"cell_A": [[2.8606, -1.6516, 0.0], [2.8606, 1.6516, 0.0], [0.0, 0.0, 51.0]], "fractional_positions": {"Se": "0.0000 0.0000 0.1436; 0.0000 0.0000 0.2090; 0.3333 0.3333 0.2732; 0.3333 0.3333 0.3386; 0.0000 0.0000 0.4026; 0.0000 0.0000 0.4680; 0.6667 0.6667 0.5320; 0.6667 0.6667 0.5974; 0.3333 0.3333 0.6614; 0.3333 0.3333 0.7268; 0.6667 0.6667 0.7910; 0.6667 0.6667 0.8564", "W": "0.3333 0.3333 0.1763; 0.6667 0.6667 0.3059; 0.3333 0.3333 0.4353; 0.0000 0.0000 0.5647; 0.6667 0.6667 0.6941; 0.0000 0.0000 0.8237"}}, "run_times": ["r²SCAN+rVV10 relaxation in VASP, 3 runs (3 atoms): 64 to 159 s each on 8 vCPUs (AMD EPYC).", "r²SCAN+rVV10 relaxation in VASP (18 atoms): 1,007 s on 16 vCPUs (AMD EPYC).", "r²SCAN+rVV10 single point and bands in VASP (18 atoms): 625 s on 32 vCPUs (AMD EPYC).", "rev-vdW-DF2 relaxation in VASP, 2 runs (3 atoms): 74 to 81 s each on 8 vCPUs (AMD EPYC).", "rev-vdW-DF2 relaxation in VASP (18 atoms): 542 s on 16 vCPUs (AMD EPYC).", "rev-vdW-DF2 single point and bands in VASP (18 atoms): 236 s on 32 vCPUs (Intel Xeon).", "rev-vdW-DF2 single point and bands with spin–orbit coupling in VASP (18 atoms): 1,448 s on 32 vCPUs (AMD EPYC).", "optB86b-vdW relaxation in VASP, 2 runs (3 atoms): 79 to 81 s each on 8 vCPUs (AMD EPYC, Intel Xeon).", "optB86b-vdW relaxation in VASP (18 atoms): 469 s on 16 vCPUs (Intel Xeon).", "optB86b-vdW single point and bands in VASP (18 atoms): 199 s on 32 vCPUs (AMD EPYC).", "LDA relaxation in VASP, 2 runs (3 atoms): 29 to 35 s each on 8 vCPUs (AMD EPYC).", "LDA relaxation in VASP (18 atoms): 672 s on 16 vCPUs (AMD EPYC).", "LDA single point and bands in VASP (18 atoms): 255 s on 32 vCPUs (AMD EPYC).", "r²SCAN+rVV10 single points with spin in VASP (18 atoms): 1,673 s on 16 vCPUs (AMD EPYC).", "r²SCAN+rVV10 single points of the layers, together and alone, in VASP (18 atoms): 1,093 s on 16 vCPUs (AMD EPYC).", "HSE06-D3(BJ) single point in VASP (18 atoms): 1,761 s on 32 vCPUs (AMD EPYC)."]}